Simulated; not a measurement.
{"formula": "C16H16Cl2N2O3", "space_group": "P-1", "property": "relaxed structure and formation energy", "method": {"name": "r²SCAN+rVV10", "program": "dft", "known_error": "On molecular and organic crystals with hydrogen in our tests, none with a Hubbard U, it put 14 formation energies 0.1 eV per atom below their measured enthalpies, and made volumes 5% too small, on average. Its competing phases and elements may have used any of our builds. Put on one zero, their energies agreed within 0.13 meV per atom in nine of ten, but about one magnetic run in fifty ended in another state."}, "notes": ["The hull is built from a list of measured and predicted phases of these elements, in the same method. Most of those were relaxed by a learned potential and then loosely by DFT, which in a few left the potential's cell as it was.", "The formation energy leaves out zero-point energy, which matters with so much hydrogen, and in our tests those of compounds rich in N–H bonds lay 0.06 to 0.19 eV per atom below their measured enthalpies.", "The cohesive energy is relative to free atoms, and not to free molecules.", "An organic compound can lie far above the hull and still keep, since its bonds change only over high barriers.", "The groups are judged by their atoms' distances, and leave out bonds to metals.", "A label such as C1 counts that element's sites, in the structure's order.", "The formation energy is relative to graphite, H₂ molecules, O₂ molecules, N₂ molecules and Cl₂ molecules.", "Our list of phases has no other structure of this formula, so none was compared.", "In a crystal of molecules, the gap in r²SCAN+rVV10 was typically 35 to 45% narrower than by G₀W₀ in our tests."], "structure": {"cell": {"a": 6.638, "b": 8.614, "c": 14.325, "alpha": 72.71, "beta": 81.44, "gamma": 82.29}, "sites": [["C", "2i", 0.0127, 0.1856, 0.3798], ["C", "2i", 0.0352, 0.1709, 0.2064], ["C", "2i", 0.04, 0.8726, 0.8668], ["C", "2i", 0.0563, 0.3749, 0.8394], ["C", "2i", 0.067, 0.8559, 0.698], ["C", "2i", 0.0769, 0.7144, 0.3121], ["C", "2i", 0.1125, 0.3474, 0.6751], ["C", "2i", 0.1331, 0.6881, 0.1466], ["C", "2i", 0.1801, 0.3911, 0.75], ["C", "2i", 0.1614, 0.7586, 0.3893], ["C", "2i", 0.1982, 0.732, 0.2212], ["C", "2i", 0.2213, 0.9462, 0.843], ["C", "2i", 0.251, 0.9295, 0.6784], ["C", "2i", 0.2988, 0.4773, 0.9063], ["C", "2i", 0.3283, 0.9756, 0.7493], ["C", "2i", 0.4428, 0.3726, 0.4064], ["H", "2i", 0.0411, 0.1515, 0.0598], ["H", "2i", 0.1246, 0.2354, 0.5243], ["H", "2i", 0.1746, 0.203, 0.3717], ["H", "2i", 0.2121, 0.3613, 0.6064], ["H", "2i", 0.2249, 0.7031, 0.0759], ["H", "2i", 0.3289, 0.4358, 0.7384], ["H", "2i", 0.3132, 0.5865, 0.8435], ["H", "2i", 0.3032, 0.5083, 0.9741], ["H", "2i", 0.3306, 0.9528, 0.6045], ["H", "2i", 0.301, 0.4269, 0.3748], ["H", "2i", 0.3443, 0.7816, 0.2106], ["H", "2i", 0.4234, 0.3839, 0.8977], ["H", "2i", 0.467, 0.0366, 0.7314], ["H", "2i", 0.4475, 0.6632, 0.6503], ["H", "2i", 0.5106, 0.2113, 0.5288], ["H", "2i", 0.5046, 0.4655, 0.4291], ["O", "2i", 0.1055, 0.4161, 0.9164], ["O", "2i", 0.3433, 0.7845, 0.3802], ["O", "2i", 0.3981, 0.2348, 0.4874], ["N", "2i", 0.0316, 0.7674, 0.4715], ["N", "2i", 0.1103, 0.8025, 0.5438], ["Cl", "2i", 0.2617, 0.2644, 0.1752], ["Cl", "2i", 0.3187, 1.0038, 0.9324]], "relaxed_in": "r²SCAN+rVV10", "before_relaxation": {"source": "a measured one from the Crystallography Open Database", "space_group": "P-1", "cell": {"a": 6.74, "b": 8.958, "c": 14.567, "alpha": 75.08, "beta": 81.57, "gamma": 83.44}, "sites": [["C", "2i", 0.005, 0.1801, 0.3855], ["C", "2i", 0.029, 0.1669, 0.2139], ["C", "2i", 0.0433, 0.8734, 0.8595], ["C", "2i", 0.047, 0.3667, 0.8403], ["C", "2i", 0.0714, 0.8617, 0.6931], ["C", "2i", 0.0841, 0.7173, 0.3109], ["C", "2i", 0.097, 0.3472, 0.678], ["C", "2i", 0.1354, 0.6974, 0.1477], ["C", "2i", 0.1636, 0.3888, 0.753], ["C", "2i", 0.1669, 0.7618, 0.3885], ["C", "2i", 0.1995, 0.7383, 0.2221], ["C", "2i", 0.2199, 0.9456, 0.839], ["C", "2i", 0.2498, 0.9343, 0.6769], ["C", "2i", 0.2834, 0.4661, 0.912], ["C", "2i", 0.3244, 0.977, 0.7483], ["C", "2i", 0.4396, 0.3786, 0.4093], ["H", "2i", 0.0252, 0.1477, 0.079], ["H", "2i", 0.093, 0.239, 0.527], ["H", "2i", 0.1399, 0.1971, 0.3817], ["H", "2i", 0.1762, 0.363, 0.619], ["H", "2i", 0.2148, 0.7129, 0.0887], ["H", "2i", 0.2865, 0.4315, 0.7441], ["H", "2i", 0.2901, 0.5585, 0.8609], ["H", "2i", 0.295, 0.4908, 0.9712], ["H", "2i", 0.3205, 0.9544, 0.6158], ["H", "2i", 0.3209, 0.4247, 0.3804], ["H", "2i", 0.3226, 0.7809, 0.213], ["H", "2i", 0.3916, 0.3919, 0.8992], ["H", "2i", 0.4432, 0.0262, 0.7357], ["H", "2i", 0.4623, 0.6547, 0.6376], ["H", "2i", 0.4817, 0.2263, 0.5185], ["H", "2i", 0.4939, 0.4534, 0.4334], ["O", "2i", 0.0971, 0.4028, 0.9187], ["O", "2i", 0.3442, 0.7876, 0.3803], ["O", "2i", 0.3902, 0.2508, 0.4848], ["N", "2i", 0.0388, 0.7708, 0.4682], ["N", "2i", 0.1168, 0.8075, 0.5412], ["Cl", "2i", 0.2513, 0.2604, 0.1868], ["Cl", "2i", 0.3145, 0.9994, 0.93]]}}, "values": {"formation_energy_eV_per_atom": -0.179, "energy_above_hull_meV_per_atom": 301, "cohesive_energy_eV_per_atom": 4.83, "band_gap_eV": 2.81, "gap_is_direct": false, "least_direct_gap_eV": 2.84, "density_g_per_cm3": 1.53, "volume_Å3_per_atom": 9.87, "magnetic_order": "none", "covalent_groups_of_non_metals_per_formula_unit": {"C15H12Cl2N2O2": 1, "CH4O": 1}, "dimensions_of_bonding": 0, "is_polar": false, "nearest_neighbours_Å": {"H–O": 0.99, "H–N": 1.03, "C–H": 1.08, "C–O": 1.24, "C–N": 1.29, "C–C": 1.38, "C–Cl": 1.74}, "neighbours": {"C1": "1 H at 1.09 Å, 1 N at 1.29 Å and 1 C at 1.45 Å (N–C–C 119°)", "C2 and C12": "2 C at 1.39 to 1.40 Å (122° apart) and 1 Cl at 1.74 Å", "C3, C7, C8, C9, C11, C13 and C15": "1 H at 1.08 Å and 2 C at 1.38 to 1.40 Å (C–C–C 118 to 122°)", "C4": "1 O at 1.35 Å and 2 C at 1.40 Å", "C5 and C6": "3 C at 1.40 to 1.47 Å", "C10": "1 O at 1.24 Å, 1 N at 1.37 Å and 1 C at 1.47 Å", "C14 and C16": "3 H at 1.09 Å and 1 O at 1.42 Å", "H1, H3, H4, H5, H6, H7, H8, H9, H10, H11, H12, H13, H14 and H16": "1 C at 1.08 to 1.09 Å", "H2": "1 N at 1.03 Å, facing 1 O at 1.81 Å (N–H···O 166°)", "H15": "1 O at 0.99 Å, facing 1 O at 1.75 Å (O–H···O 161°)", "O1": "2 C at 1.35 and 1.42 Å (118° apart)", "O2": "1 C at 1.24 Å", "O3": "1 H at 0.99 Å and 1 C at 1.42 Å", "N1": "1 H at 1.03 Å, 1 N at 1.35 Å and 1 C at 1.37 Å (N–N–C 117°)", "N2": "1 C at 1.29 Å and 1 N at 1.35 Å (C–N–N 117°)", "Cl1 and Cl2": "1 C at 1.74 Å"}, "lowest_mixture_of_other_formulas": [{"formula": "C", "share_of_atoms": 0.397}, {"formula": "NH4Cl", "space_group": "P-43m", "share_of_atoms": 0.308, "formation_energy_eV_per_atom": -0.706, "structure_is_from": "the Materials Project"}, {"formula": "H2O", "space_group": "R-3", "share_of_atoms": 0.231, "formation_energy_eV_per_atom": -1.067, "structure_is_from": "the Materials Project"}, {"formula": "CH4", "space_group": "I-43m", "share_of_atoms": 0.064, "formation_energy_eV_per_atom": -0.258, "structure_is_from": "the Materials Project"}], "energy_above_that_mixture_meV_per_atom": 301}, "measured": ["Measured at 298 K: a = 6.740 Å, b = 8.958 Å, c = 14.567 Å, α = 75.08°, β = 81.57° and γ = 83.44° (Liang and Zou, Acta Crystallographica E, 2009; COD 2222275). The relaxed volume is 8.1% smaller. In the measured cell, the relaxed fractional coordinates put every atom but H within 0.17 Å of its measured place, and every H within 0.35 Å. A measured place of H is often rough, above all where it was found with X-rays, which hardly see H and put it too near the atom that it is bonded to."], "notes_on_the_results": {"notes": ["DFT reaches this structure both by itself and after a learned potential has taken the relaxation's first steps. No distortion of lower symmetry was looked for, except any that an order of spins or orbitals brings, so the crystal may be unstable against one.", "Its volume ends 8% smaller than in the measured structure from which it began. The calculation leaves out thermal and zero-point expansion.", "The strongest bonds, judged by their lengths, form separate C₁₅H₁₂O₂N₂Cl₂ and CH₄O groups, and the shortest contact between those is H–O at 1.75 Å. Between atoms other than H it is O–O at 2.70 Å.", "No moments survive from a start with parallel spins.", "The band gap is indirect, from the zone-boundary point k = (0, 0.5, 0) to the zone-boundary point k = (0.5, 0.5, 0.5). The least direct gap lies at the zone-boundary point k = (0, 0.5, 0). Here k is in the reciprocal axes of the conventional cell."]}, "run_times": {"relaxation_and_ground_state": ["The learned potential PET-MAD, first guess at the structure, which DFT may not use (78 atoms): 29 s on 4 vCPUs (Intel Xeon).", "r²SCAN+rVV10 single point, 2 runs (78 atoms, 18 k-points, spin-polarised): 29 to 44 s each on 16 vCPUs (Intel Xeon).", "r²SCAN+rVV10 relaxation, 5 runs (78 atoms): from 19 s (12 k-points, 2 steps) to 69 s (12 k-points, 15 steps) on 16 vCPUs, summing to 3.1 min.", "r²SCAN+rVV10 single point with band energies, 2 runs (78 atoms, 18 k-points): 13 s (bands at 29 k-points) and 35 s (bands at 88 k-points) on 16 vCPUs (AMD EPYC).", "Together these used 84 vCPU-minutes."]}}